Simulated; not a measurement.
{"formula": "Sr2CuO2Br2", "space_group": "I4/mmm", "property": "relaxed structure and ground state", "method": {"name": "B3LYP", "program": "dft", "in_general": "The crystal is relaxed with density functional theory in a plane-wave PAW code, using B3LYP, a hybrid functional that was fitted to molecules, with a fifth of exact exchange, with spin. DFT starts from a learned potential's guess (PET-MAD or PET-OMat) where that lies near the starting structure, and from the starting structure too where the guess goes far. A few collinear magnetic orders are tried wherever a moment survives, and the relaxation keeps the starting symmetry unless such an order lowers it. All this is at 0 K, for perfectly ordered crystals, without zero-point energy, spin–orbit coupling, a Hubbard U or long-range dispersion forces. Here r²SCAN relaxes each crystal first and searches its magnetic orders. B3LYP then relaxes it again on a coarser k-mesh, and its energy is corrected to the usual mesh by the change that r²SCAN shows between the two. In HSE06, where we tested it, that leaves an error of about 2 meV per atom in an insulator, and up to 20 in a metal. Where both functionals give a crystal no moments and a gap of over 0.15 eV, and r²SCAN shows that the coarser mesh displaces its structure, that is corrected in the same way."}, "caution": "Some of these results are doubtful; see the notes after them.", "structure": {"cell": {"a": 4.01, "c": 24.663}, "sites": [["Sr", "4e", 0, 0, 0.4314], ["Cu", "2a", 0, 0, 0], ["O", "4c", 0, 0.5, 0], ["Br", "4e", 0, 0, 0.1293]], "relaxed_in": "B3LYP", "starting_structure": "a calculated one from the Materials Project", "before_relaxation": {"space_group": "I4/mmm", "cell": {"a": 3.994, "c": 18.932}, "sites": [["Sr", "4e", 0, 0, 0.4101], ["Cu", "2a", 0, 0, 0], ["O", "4c", 0, 0.5, 0], ["Br", "4e", 0, 0, 0.1679]]}}, "values": {"volume_Å3_per_atom": 28.33, "density_g_per_cm3": 3.61, "formation_energy_eV_per_atom": -2.165, "band_gap_eV": 2.49, "least_direct_gap_eV": 3.27, "magnetic_order": "antiferromagnetic", "net_spin_moment_μB_per_formula_unit": 0.0, "largest_atomic_spin_moment_μB": 0.62}, "notes_on_the_results": {"notes": ["Relaxed Sr₂CuO₂Br₂: space group I4/mmm, 7 atoms in the primitive cell, 28.33 Å³ per atom, 3.61 g/cm³", "Neighbours: Sr has 4 O at 2.62 Å and 4 Br at 3.21 Å [SrO₄Br₄ square antiprism]. Cu has 4 O at 2.00 Å and 2 Br at 3.19 Å [CuO₄Br₂ octahedron, uneven bonds]. O has 2 Cu at 2.00 Å (180° apart) and 4 Sr at 2.62 Å. Br has 1 Cu at 3.19 Å and 4 Sr at 3.21 Å. The shortest Sr–Cu distance is 3.30 Å and Sr–Sr 3.38 Å.", "The strongest bonds, judged by their lengths, form layers, and the shortest contact between those is Br–Br at 6.60 Å.", "Formation energy: −2.165 eV per atom, from fcc Sr (space group Fm-3m), fcc Cu (space group Fm-3m), O₂ molecules and solid Br₂ (space group Cmce).", "Magnetism: antiferromagnetic, with no net moment. Spins are opposed in all of the Cu–Cu pairs at 4.01 Å and in none at 5.67 Å. The spins form alternating (110) layers, 2.8 Å apart. The pairs that O bridges at over 140° are Cu–O–Cu at 4.01 Å (180°), all opposed. The moments within atomic spheres, whose radii are about 0.4 of each atom's shortest bond and so grow with it, are Cu ±0.62 μB. r²SCAN searched the magnetic orders from five collinear starts, and its best with opposed spins was then relaxed in B3LYP, as were parallel spins. In B3LYP it lies 268 meV per Cu below them, which is too little to rank them. Only one of the two has a gap, so they may differ in the state of their orbitals and not just in the coupling of their spins. Their moments differ in size, with 0.42 μB on an atom of Cu for parallel spins and 0.62 for opposed, so they may differ in their spin state too. So that difference isn't given as the energy between orders. In r²SCAN itself, the best order with opposed spins lies 78 meV per Cu below parallel spins.", "r²SCAN had relaxed the crystal to 20.32 Å³ per atom.", "Band gap (B3LYP): 2.49 eV, indirect. The least direct gap is 3.27 eV. That is in the zone of the magnetic cell, which is twice as large as the crystal's primitive cell and folds its bands. On this structure r²SCAN's gap is 0.54 eV, and its least direct gap is 1.17 eV."], "on_the_method": {"caveats": ["Its layers, chains or molecules are all but unbound in this functional, so its volume probably depends on where the relaxation stopped."]}}, "run_times": {"this_calculation": ["r²SCAN single point, 11 runs: from 3 s (7 atoms, 128 k-points, light settings) to 27 s (14 atoms, 20 k-points, spin-polarised) on 4 vCPUs (AMD EPYC), summing to 3.1 min.", "r²SCAN single point, 7 runs (14 atoms): from 8 s (280 k-points) to 2.6 min (280 k-points, spin-polarised) on 16 vCPUs, summing to 9.2 min.", "r²SCAN relaxation, 5 runs (spin-polarised): from 32 s (7 atoms, 400 k-points, 8 steps) to 3.4 min (7 atoms, 675 k-points, 7 steps) on 16 vCPUs, summing to 8.1 min.", "r²SCAN relaxation, with its SCF unconverged, 3 runs (7 atoms, spin-polarised): from 26 s (400 k-points) to 78 s (675 k-points) on 16 vCPUs (AMD EPYC), summing to 2.5 min.", "B3LYP single point, 9 runs: from 1.8 min to 9.5 min (both of those: 14 atoms, 32 k-points, spin-polarised) on 16 vCPUs, summing to 39 min.", "PBEsol+U single point, 4 runs: from 2 s (7 atoms, 25 k-points) to 10 s (14 atoms, 15 k-points, spin-polarised) on 4 vCPUs (AMD EPYC), summing to 28 s.", "PBEsol+U search for the lowest filling of the orbitals (14 atoms, 15 k-points, spin-polarised, light settings): 4 s on 4 vCPUs (AMD EPYC).", "B3LYP relaxation, 8 runs (14 atoms, spin-polarised): from 7.1 min (20 k-points, 2 steps) to 4.1 h (32 k-points, 26 steps) on 16 vCPUs, summing to 11 h.", "r²SCAN single point with band energies, 3 runs (14 atoms, 100 k-points, spin-polarised): from 16 s (bands at 34 k-points) to 29 s (bands at 79 k-points) on 16 vCPUs (AMD EPYC), summing to 67 s.", "B3LYP single point with band energies (14 atoms, 20 k-points, bands at 4 k-points, spin-polarised): 4.8 min on 16 vCPUs (AMD EPYC).", "Together these used 197 vCPU-hours."]}}